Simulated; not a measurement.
{"material": "amorphous Hf₀.₉Be₀.₁O₁.₉ on GaN", "family": "amorphous insulators on GaN and silicon carbide", "design": {"channel": "GaN", "host": "Hf", "guest": "Be", "share": 0.1, "nitrogen": 0}, "what": "one periodic stack of amorphous Hf₀.₉Be₀.₁O₁.₉ and GaN(0001), with two interfaces", "formula": "Be4Ga120Hf33H18N120O79", "method": "Quenched from the melt with the learned potential PET-MAD, and partly relaxed in r²SCAN with the channel's inner planes held. The barriers use this stack's line-up, HSE06 edges for the channel, and dielectric-dependent PBE0 edges for the vibrating glass. The channel is two mirrored halves, whose backs are capped with hydrogen and face each other across a gap.", "check_against_measurements": {"summary": "Barriers for holes were compared with 18 photoemission values from three groups, mostly of simple oxides on GaN. A change of insulator within one group's values was 0.63 eV off, against 1.03 eV for predicting no change, but among the metal oxides alone it was hardly better than predicting no change. Barriers for electrons failed the same check (1.6 eV off, no better than no change), and oxynitrides, the interface's own dipole and the other properties are unchecked.", "properties": {"barrier for holes": {"bar": "missed, with an error in a change of 0.63 eV, where 0.5 was allowed and predicting no change gives 1.03", "least_change_taken_as_resolved": "0.65 eV"}}, "failed": {"barrier for electrons": "an error in a change of 1.63 eV, against a bar of 0.50 and 1.60 for predicting no change"}}, "known_limit": "Against 12 measured cases on GaN and SiC, ten of this method's conduction edges were within about 0.8 eV, as often high as low. MgO's was about 3 eV too low, and that of an oxide of Al and Ti 1.5 eV too high. So a change in the barrier for electrons between insulators was no better than predicting none.", "caveats": ["By our own rule, a cell is partly crystallised if its cations' strongest Bragg peak is over half a perfect crystal's. Glassy ones have 0.15 to 0.4 of it, and some lie between.", "The hybrid's gaps of these glasses can miss those of real films by about 2 eV either way. Silica's is 9.9 eV against a measured 8.9 (Afanas'ev and Stesmans, 2000), and MgO's barriers on GaN are 2.3 eV for holes and 0.1 for electrons, against a measured 1.2 and 2.8 (Supardan and colleagues, 2019)."], "against_photoemission": "This very pair wasn't compared. In the check's HfO₂ on GaN, the barrier for holes is 0.31 eV above the median of 2 series of measurements (whose values span 1.3 eV). This design may miss by another amount.", "quench_ps": 13.8, "partly_crystallised": false, "strongest_bragg_peak_of_the_cations": 0.29, "barriers_ev": {"electrons": 1.822, "holes": 1.113}, "r2scan_gap_at_one_k_point_ev": 2.417, "largest_force_left_ev_angstrom": 0.11, "structure_from_learned_potential": {"lattice_angstrom": [[9.567, 5.524, 0.0], [-9.567, 5.524, 0.0], [0.0, 0.0, 44.678]], "sites_fractional": [["Ga", 0.0032, 0.5023, 0.625], ["Ga", 0.1665, 0.8355, 0.6269], ["Ga", 0.0056, 0.0038, 0.6283], ["Ga", 0.1681, 0.3344, 0.6307], ["Ga", 0.3336, 0.668, 0.6256], ["Ga", 0.3371, 0.1728, 0.6293], ["Ga", 0.5029, 0.5003, 0.6278], ["Ga", 0.6658, 0.8318, 0.6259], ["Ga", 0.4987, 0.0023, 0.6277], ["Ga", 0.669, 0.3364, 0.6293], ["Ga", 0.8335, 0.6718, 0.6287], ["Ga", 0.8348, 0.1685, 0.627], ["N", 0.1679, 0.6704, 0.6121], ["N", 0.3336, 0.004, 0.6138], ["N", 0.1727, 0.173, 0.6139], ["N", 0.3343, 0.4989, 0.614], ["N", 0.4996, 0.8366, 0.6129], ["N", 0.5043, 0.3352, 0.6139], ["N", 0.6652, 0.6658, 0.6127], ["N", 0.8353, 0.0012, 0.6138], ["N", 0.6677, 0.1696, 0.6141], ["N", 0.8338, 0.5034, 0.6142], ["N", 0.001, 0.8359, 0.6135], ["N", 0.0027, 0.333, 0.6136], ["Ga", 0.167, 0.6676, 0.569], ["Ga", 0.3334, 0.001, 0.5701], ["Ga", 0.1681, 0.1681, 0.5704], ["Ga", 0.3331, 0.4987, 0.5702], ["Ga", 0.4999, 0.834, 0.5695], ["Ga", 0.5004, 0.3332, 0.5702], ["Ga", 0.6663, 0.666, 0.5695], ["Ga", 0.8341, 0.0003, 0.5699], ["Ga", 0.6667, 0.1673, 0.5701], ["Ga", 0.8325, 0.5005, 0.5702], ["Ga", 0.9999, 0.8337, 0.57], ["Ga", 0.0012, 0.3328, 0.5698], ["N", 0.0, 0.5, 0.5555], ["N", 0.1667, 0.8333, 0.5555], ["N", 0.0, 0.0, 0.5555], ["N", 0.1667, 0.3333, 0.5555], ["N", 0.3333, 0.6667, 0.5555], ["N", 0.3333, 0.1667, 0.5555], ["N", 0.5, 0.5, 0.5555], ["N", 0.6667, 0.8333, 0.5555], ["N", 0.5, 0.0, 0.5555], ["N", 0.6667, 0.3333, 0.5555], ["N", 0.8333, 0.6667, 0.5555], ["N", 0.8333, 0.1667, 0.5555], ["Ga", 0.0, 0.5, 0.5117], ["Ga", 0.1667, 0.8333, 0.5117], ["Ga", 0.0, 0.0, 0.5117], ["Ga", 0.1667, 0.3333, 0.5117], ["Ga", 0.3333, 0.6667, 0.5117], ["Ga", 0.3333, 0.1667, 0.5117], ["Ga", 0.5, 0.5, 0.5117], ["Ga", 0.6667, 0.8333, 0.5117], ["Ga", 0.5, 0.0, 0.5117], ["Ga", 0.6667, 0.3333, 0.5117], ["Ga", 0.8333, 0.6667, 0.5117], ["Ga", 0.8333, 0.1667, 0.5117], ["N", 0.1667, 0.6667, 0.4974], ["N", 0.3333, 1.0, 0.4974], ["N", 0.1667, 0.1667, 0.4974], ["N", 0.3333, 0.5, 0.4974], ["N", 0.5, 0.8333, 0.4974], ["N", 0.5, 0.3333, 0.4974], ["N", 0.6667, 0.6667, 0.4974], ["N", 0.8333, 1.0, 0.4974], ["N", 0.6667, 0.1667, 0.4974], ["N", 0.8333, 0.5, 0.4974], ["N", 0.0, 0.8333, 0.4974], ["N", 1.0, 0.3333, 0.4974], ["Ga", 0.1667, 0.6667, 0.4536], ["Ga", 0.3333, 1.0, 0.4536], ["Ga", 0.1667, 0.1667, 0.4536], ["Ga", 0.3333, 0.5, 0.4536], ["Ga", 0.5, 0.8333, 0.4536], ["Ga", 0.5, 0.3333, 0.4536], ["Ga", 0.6667, 0.6667, 0.4536], ["Ga", 0.8333, 1.0, 0.4536], ["Ga", 0.6667, 0.1667, 0.4536], ["Ga", 0.8333, 0.5, 0.4536], ["Ga", 0.0, 0.8333, 0.4536], ["Ga", 1.0, 0.3333, 0.4536], ["N", 0.0, 0.5, 0.4393], ["N", 0.1667, 0.8333, 0.4393], ["N", 0.0, 0.0, 0.4393], ["N", 0.1667, 0.3333, 0.4393], ["N", 0.3333, 0.6667, 0.4393], ["N", 0.3333, 0.1667, 0.4393], ["N", 0.5, 0.5, 0.4393], ["N", 0.6667, 0.8333, 0.4393], ["N", 0.5, 0.0, 0.4393], ["N", 0.6667, 0.3333, 0.4393], ["N", 0.8333, 0.6667, 0.4393], ["N", 0.8333, 0.1667, 0.4393], ["Ga", 0.0, 0.5, 0.3955], ["Ga", 0.1667, 0.8333, 0.3955], ["Ga", 0.0, 0.0, 0.3955], ["Ga", 0.1667, 0.3333, 0.3955], ["Ga", 0.3333, 0.6667, 0.3955], ["Ga", 0.3333, 0.1667, 0.3955], ["Ga", 0.5, 0.5, 0.3955], ["Ga", 0.6667, 0.8333, 0.3955], ["Ga", 0.5, 0.0, 0.3955], ["Ga", 0.6667, 0.3333, 0.3955], ["Ga", 0.8333, 0.6667, 0.3955], ["Ga", 0.8333, 0.1667, 0.3955], ["N", 0.1667, 0.6667, 0.3811], ["N", 0.3333, 1.0, 0.3811], ["N", 0.1667, 0.1667, 0.3811], ["N", 0.3333, 0.5, 0.3811], ["N", 0.5, 0.8333, 0.3811], ["N", 0.5, 0.3333, 0.3811], ["N", 0.6667, 0.6667, 0.3811], ["N", 0.8333, 1.0, 0.3811], ["N", 0.6667, 0.1667, 0.3811], ["N", 0.8333, 0.5, 0.3811], ["N", 0.0, 0.8333, 0.3811], ["N", 1.0, 0.3333, 0.3811], ["H", 0.3333, 1.0, 0.3583], ["H", 0.1667, 0.1667, 0.3583], ["H", 0.3333, 0.5, 0.3583], ["H", 0.5, 0.8333, 0.3583], ["H", 0.6667, 0.6667, 0.3583], ["H", 0.6667, 0.1667, 0.3583], ["H", 0.8333, 0.5, 0.3583], ["H", 0.0, 0.8333, 0.3583], ["H", 1.0, 0.3333, 0.3583], ["Ga", 0.9913, 0.4968, 0.0007], ["Ga", 0.1681, 0.8348, 1.0], ["Ga", 0.9982, 0.9978, 0.9997], ["Ga", 0.1644, 0.3359, 0.0002], ["Ga", 0.3339, 0.6636, 0.0009], ["Ga", 0.3306, 0.1676, 0.0008], ["Ga", 0.5008, 0.4983, 0.9996], ["Ga", 0.6646, 0.8315, 0.9981], ["Ga", 0.494, 0.9948, 0.9993], ["Ga", 0.6586, 0.3279, 0.0022], ["Ga", 0.8315, 0.6665, 0.0018], ["Ga", 0.8305, 0.1628, 0.0007], ["N", 0.164, 0.6641, 0.0128], ["N", 0.3322, 0.0, 0.0148], ["N", 0.1618, 0.1664, 0.0136], ["N", 0.3339, 0.4984, 0.0146], ["N", 0.5006, 0.8333, 0.0142], ["N", 0.4949, 0.3323, 0.0155], ["N", 0.6658, 0.6681, 0.0142], ["N", 0.8308, 0.9964, 0.0139], ["N", 0.662, 0.1604, 0.0136], ["N", 0.8272, 0.4977, 0.0156], ["N", 0.0008, 0.833, 0.0145], ["N", 0.9942, 0.3317, 0.0149], ["Ga", 0.1664, 0.6664, 0.0577], ["Ga", 0.3336, 0.0001, 0.0582], ["Ga", 0.1659, 0.1667, 0.0578], ["Ga", 0.3338, 0.4997, 0.0581], ["Ga", 0.501, 0.8339, 0.0579], ["Ga", 0.4991, 0.3337, 0.0586], ["Ga", 0.6663, 0.6672, 0.0579], ["Ga", 0.8328, 0.999, 0.0578], ["Ga", 0.666, 0.1653, 0.058], ["Ga", 0.8328, 0.4998, 0.0587], ["Ga", 0.0005, 0.8336, 0.0582], ["Ga", 0.9993, 0.333, 0.0583], ["N", 0.0, 0.5, 0.0725], ["N", 0.1667, 0.8333, 0.0725], ["N", 0.0, 0.0, 0.0725], ["N", 0.1667, 0.3333, 0.0725], ["N", 0.3333, 0.6667, 0.0725], ["N", 0.3333, 0.1667, 0.0725], ["N", 0.5, 0.5, 0.0725], ["N", 0.6667, 0.8333, 0.0725], ["N", 0.5, 0.0, 0.0725], ["N", 0.6667, 0.3333, 0.0725], ["N", 0.8333, 0.6667, 0.0725], ["N", 0.8333, 0.1667, 0.0725], ["Ga", 0.0, 0.5, 0.1163], ["Ga", 0.1667, 0.8333, 0.1163], ["Ga", 0.0, 0.0, 0.1163], ["Ga", 0.1667, 0.3333, 0.1163], ["Ga", 0.3333, 0.6667, 0.1163], ["Ga", 0.3333, 0.1667, 0.1163], ["Ga", 0.5, 0.5, 0.1163], ["Ga", 0.6667, 0.8333, 0.1163], ["Ga", 0.5, 0.0, 0.1163], ["Ga", 0.6667, 0.3333, 0.1163], ["Ga", 0.8333, 0.6667, 0.1163], ["Ga", 0.8333, 0.1667, 0.1163], ["N", 0.1667, 0.6667, 0.1306], ["N", 0.3333, 1.0, 0.1306], ["N", 0.1667, 0.1667, 0.1306], ["N", 0.3333, 0.5, 0.1306], ["N", 0.5, 0.8333, 0.1306], ["N", 0.5, 0.3333, 0.1306], ["N", 0.6667, 0.6667, 0.1306], ["N", 0.8333, 1.0, 0.1306], ["N", 0.6667, 0.1667, 0.1306], ["N", 0.8333, 0.5, 0.1306], ["N", 0.0, 0.8333, 0.1306], ["N", 1.0, 0.3333, 0.1306], ["Ga", 0.1667, 0.6667, 0.1744], ["Ga", 0.3333, 1.0, 0.1744], ["Ga", 0.1667, 0.1667, 0.1744], ["Ga", 0.3333, 0.5, 0.1744], ["Ga", 0.5, 0.8333, 0.1744], ["Ga", 0.5, 0.3333, 0.1744], ["Ga", 0.6667, 0.6667, 0.1744], ["Ga", 0.8333, 1.0, 0.1744], ["Ga", 0.6667, 0.1667, 0.1744], ["Ga", 0.8333, 0.5, 0.1744], ["Ga", 0.0, 0.8333, 0.1744], ["Ga", 1.0, 0.3333, 0.1744], ["N", 0.0, 0.5, 0.1887], ["N", 0.1667, 0.8333, 0.1887], ["N", 0.0, 0.0, 0.1887], ["N", 0.1667, 0.3333, 0.1887], ["N", 0.3333, 0.6667, 0.1887], ["N", 0.3333, 0.1667, 0.1887], ["N", 0.5, 0.5, 0.1887], ["N", 0.6667, 0.8333, 0.1887], ["N", 0.5, 0.0, 0.1887], ["N", 0.6667, 0.3333, 0.1887], ["N", 0.8333, 0.6667, 0.1887], ["N", 0.8333, 0.1667, 0.1887], ["Ga", 0.0, 0.5, 0.2325], ["Ga", 0.1667, 0.8333, 0.2325], ["Ga", 0.0, 0.0, 0.2325], ["Ga", 0.1667, 0.3333, 0.2325], ["Ga", 0.3333, 0.6667, 0.2325], ["Ga", 0.3333, 0.1667, 0.2325], ["Ga", 0.5, 0.5, 0.2325], ["Ga", 0.6667, 0.8333, 0.2325], ["Ga", 0.5, 0.0, 0.2325], ["Ga", 0.6667, 0.3333, 0.2325], ["Ga", 0.8333, 0.6667, 0.2325], ["Ga", 0.8333, 0.1667, 0.2325], ["N", 0.1667, 0.6667, 0.2468], ["N", 0.3333, 1.0, 0.2468], ["N", 0.1667, 0.1667, 0.2468], ["N", 0.3333, 0.5, 0.2468], ["N", 0.5, 0.8333, 0.2468], ["N", 0.5, 0.3333, 0.2468], ["N", 0.6667, 0.6667, 0.2468], ["N", 0.8333, 1.0, 0.2468], ["N", 0.6667, 0.1667, 0.2468], ["N", 0.8333, 0.5, 0.2468], ["N", 0.0, 0.8333, 0.2468], ["N", 1.0, 0.3333, 0.2468], ["H", 0.3333, 1.0, 0.2697], ["H", 0.1667, 0.1667, 0.2697], ["H", 0.3333, 0.5, 0.2697], ["H", 0.5, 0.8333, 0.2697], ["H", 0.6667, 0.6667, 0.2697], ["H", 0.6667, 0.1667, 0.2697], ["H", 0.8333, 0.5, 0.2697], ["H", 0.0, 0.8333, 0.2697], ["H", 1.0, 0.3333, 0.2697], ["Hf", 0.7795, 0.6851, 0.8798], ["O", 0.4818, 0.3623, 0.8381], ["O", 0.4379, 0.1274, 0.8088], ["O", 0.8811, 0.7773, 0.7348], ["Hf", 0.758, 0.1878, 0.8291], ["Hf", 0.2689, 0.6213, 0.8804], ["O", 0.7223, 0.5339, 0.786], ["O", 0.4538, 0.9644, 0.9572], ["Hf", 0.6073, 0.3541, 0.8037], ["O", 0.371, 0.182, 0.6706], ["O", 0.113, 0.6514, 0.8641], ["O", 0.8682, 0.607, 0.8482], ["O", 0.6787, 0.5377, 0.7192], ["O", 0.7655, 0.3702, 0.7357], ["Be", 0.1885, 0.9737, 0.8703], ["O", 0.2524, 0.3402, 0.805], ["O", 0.4445, 0.3006, 0.7745], ["O", 0.1894, 0.6207, 0.8102], ["O", 0.1829, 0.8379, 0.6687], ["Hf", 0.8311, 0.9947, 0.9316], ["O", 0.0074, 0.1865, 0.9103], ["O", 0.1751, 0.8577, 0.9581], ["O", 0.9305, 0.2776, 0.7192], ["O", 0.4751, 0.1679, 0.7232], ["Hf", 0.1889, 0.3025, 0.8872], ["O", 0.0766, 0.4718, 0.9019], ["O", 0.9427, 0.3695, 0.8435], ["Hf", 0.7344, 0.7385, 0.7013], ["O", 0.3231, 0.8369, 0.7145], ["Hf", 0.8906, 0.3132, 0.7628], ["Hf", 0.0067, 0.8238, 0.9336], ["O", 0.5497, 0.9921, 0.8379], ["O", 0.5276, 0.6844, 0.7146], ["O", 0.6773, 0.3005, 0.8496], ["O", 0.1177, 0.3775, 0.7658], ["O", 0.0832, 0.1344, 0.7364], ["Hf", 0.3816, 0.0786, 0.7637], ["O", 0.524, 0.5208, 0.9589], ["O", 0.8057, 0.05, 0.8493], ["O", 0.6682, 0.8381, 0.9553], ["O", 0.829, 0.1722, 0.6697], ["O", 0.3403, 0.2651, 0.897], ["Hf", 0.7733, 0.4735, 0.9381], ["Hf", 0.8593, 0.3862, 0.6958], ["Be", 0.4052, 0.8199, 0.9424], ["O", 0.3612, 0.3722, 0.7221], ["O", 0.9206, 0.6438, 0.9066], ["Be", 0.6751, 0.1613, 0.9082], ["O", 0.2086, 0.0938, 0.7832], ["O", 0.4356, 0.7274, 0.8507], ["O", 0.3276, 0.5017, 0.9062], ["O", 0.4956, 0.483, 0.6699], ["O", 0.151, 0.3704, 0.9608], ["O", 0.401, 0.7836, 0.9085], ["Hf", 0.5322, 0.3575, 0.7014], ["O", 0.0581, 0.8892, 0.8476], ["Hf", 0.9941, 0.3398, 0.9369], ["Hf", 0.921, 0.4835, 0.8748], ["Hf", 0.331, 0.0068, 0.6942], ["O", 0.8024, 0.3258, 0.9097], ["Hf", 0.0033, 0.1512, 0.6967], ["O", 0.3713, 0.6874, 0.9602], ["O", 0.1691, 0.3392, 0.6733], ["O", 0.0132, 0.5051, 0.6661], ["O", 0.8866, 0.8692, 0.9044], ["O", 0.821, 0.7013, 0.668], ["O", 0.6587, 0.4794, 0.8981], ["O", 0.3407, 0.0881, 0.8587], ["O", 0.9849, 0.5833, 0.7163], ["Hf", 0.1675, 0.6674, 0.6938], ["Hf", 0.6662, 0.99, 0.6896], ["O", 0.9421, 0.4702, 0.9596], ["Hf", 0.2413, 0.2938, 0.7598], ["Hf", 0.3886, 0.7863, 0.8101], ["Hf", 0.0302, 0.9352, 0.7588], ["O", 0.1779, 0.946, 0.9048], ["O", 0.681, 0.3479, 0.6722], ["Hf", 0.5151, 0.2913, 0.8787], ["O", 0.5016, 0.0066, 0.6699], ["O", 0.9203, 0.2231, 0.8005], ["Hf", 0.6239, 0.8809, 0.868], ["O", 0.6177, 0.7211, 0.8964], ["O", 0.1267, 0.1561, 0.8509], ["O", 0.2111, 0.4403, 0.8543], ["O", 0.7544, 0.8046, 0.8483], ["O", 0.9741, 0.967, 0.958], ["O", 0.2152, 0.9832, 0.7337], ["O", 0.6395, 0.3238, 0.9617], ["Hf", 0.9377, 0.9809, 0.8352], ["O", 0.6942, 0.0273, 0.9035], ["O", 0.2724, 0.8717, 0.8271], ["Hf", 0.8542, 0.5838, 0.7523], ["Hf", 0.3495, 0.5149, 0.6937], ["O", 0.4008, 0.9092, 0.7729], ["Hf", 0.2982, 0.199, 0.8228], ["Hf", 0.0685, 0.7266, 0.8237], ["O", 0.0221, 0.7685, 0.7819], ["Hf", 0.1124, 0.4102, 0.8125], ["O", 0.3085, 0.6419, 0.6662], ["O", 0.0391, 0.0437, 0.6675], ["O", 0.93, 0.9653, 0.7929], ["Hf", 0.437, 0.7751, 0.7407], ["O", 0.5271, 0.149, 0.9067], ["O", 0.8476, 0.6625, 0.96], ["Be", 0.4065, 0.0198, 0.8354], ["O", 0.8436, 0.1531, 0.9584], ["O", 0.3265, 0.1611, 0.96], ["O", 0.8274, 0.9653, 0.7071], ["O", 0.4499, 0.7006, 0.78], ["Hf", 0.4875, 0.6357, 0.9326], ["O", 0.9526, 0.4958, 0.779], ["O", 0.257, 0.5856, 0.7224], ["Hf", 0.3476, 0.0423, 0.9334], ["O", 0.5973, 0.9629, 0.7297], ["O", 0.7009, 0.2397, 0.7899], ["O", 0.6455, 0.8257, 0.6668]]}, "structure_after_r2scan": {"lattice_angstrom": [[9.567, 5.524, 0.0], [-9.567, 5.524, 0.0], [0.0, 0.0, 44.678]], "sites_fractional": [["Ga", 0.0037, 0.5017, 0.6255], ["Ga", 0.167, 0.8344, 0.6272], ["Ga", 0.0061, 0.0033, 0.6282], ["Ga", 0.1689, 0.3336, 0.6309], ["Ga", 0.3341, 0.6667, 0.626], ["Ga", 0.3378, 0.1717, 0.6293], ["Ga", 0.5035, 0.4995, 0.628], ["Ga", 0.6664, 0.8309, 0.626], ["Ga", 0.4997, 0.0017, 0.6278], ["Ga", 0.67, 0.3358, 0.6295], ["Ga", 0.8344, 0.6713, 0.6287], ["Ga", 0.8355, 0.1679, 0.6273], ["N", 0.1685, 0.6695, 0.6124], ["N", 0.3344, 0.0031, 0.614], ["N", 0.1736, 0.1726, 0.6139], ["N", 0.3351, 0.4981, 0.6141], ["N", 0.5, 0.8356, 0.6131], ["N", 0.5053, 0.3347, 0.614], ["N", 0.6659, 0.6651, 0.6128], ["N", 0.8357, 0.0008, 0.6138], ["N", 0.6686, 0.1693, 0.6142], ["N", 0.8346, 0.5027, 0.6143], ["N", 0.002, 0.8355, 0.6136], ["N", 0.0034, 0.3326, 0.6138], ["Ga", 0.1671, 0.6676, 0.5692], ["Ga", 0.3335, 0.0009, 0.5702], ["Ga", 0.1682, 0.1682, 0.5705], ["Ga", 0.3332, 0.4986, 0.5703], ["Ga", 0.4999, 0.8339, 0.5696], ["Ga", 0.5007, 0.3333, 0.5703], ["Ga", 0.6664, 0.6659, 0.5696], ["Ga", 0.8342, 0.0003, 0.57], ["Ga", 0.6669, 0.1674, 0.5702], ["Ga", 0.8326, 0.5004, 0.5703], ["Ga", 0.0, 0.8336, 0.5701], ["Ga", 0.0013, 0.3328, 0.57], ["N", 0.0, 0.5, 0.5555], ["N", 0.1667, 0.8333, 0.5555], ["N", 0.0, 0.0, 0.5555], ["N", 0.1667, 0.3333, 0.5555], ["N", 0.3333, 0.6667, 0.5555], ["N", 0.3333, 0.1667, 0.5555], ["N", 0.5, 0.5, 0.5555], ["N", 0.6667, 0.8333, 0.5555], ["N", 0.5, 0.0, 0.5555], ["N", 0.6667, 0.3333, 0.5555], ["N", 0.8333, 0.6667, 0.5555], ["N", 0.8333, 0.1667, 0.5555], ["Ga", 0.0, 0.5, 0.5117], ["Ga", 0.1667, 0.8333, 0.5117], ["Ga", 0.0, 0.0, 0.5117], ["Ga", 0.1667, 0.3333, 0.5117], ["Ga", 0.3333, 0.6667, 0.5117], ["Ga", 0.3333, 0.1667, 0.5117], ["Ga", 0.5, 0.5, 0.5117], ["Ga", 0.6667, 0.8333, 0.5117], ["Ga", 0.5, 0.0, 0.5117], ["Ga", 0.6667, 0.3333, 0.5117], ["Ga", 0.8333, 0.6667, 0.5117], ["Ga", 0.8333, 0.1667, 0.5117], ["N", 0.1667, 0.6667, 0.4974], ["N", 0.3333, 1.0, 0.4974], ["N", 0.1667, 0.1667, 0.4974], ["N", 0.3333, 0.5, 0.4974], ["N", 0.5, 0.8333, 0.4974], ["N", 0.5, 0.3333, 0.4974], ["N", 0.6667, 0.6667, 0.4974], ["N", 0.8333, 1.0, 0.4974], ["N", 0.6667, 0.1667, 0.4974], ["N", 0.8333, 0.5, 0.4974], ["N", 0.0, 0.8333, 0.4974], ["N", 1.0, 0.3333, 0.4974], ["Ga", 0.1667, 0.6667, 0.4536], ["Ga", 0.3333, 1.0, 0.4536], ["Ga", 0.1667, 0.1667, 0.4536], ["Ga", 0.3333, 0.5, 0.4536], ["Ga", 0.5, 0.8333, 0.4536], ["Ga", 0.5, 0.3333, 0.4536], ["Ga", 0.6667, 0.6667, 0.4536], ["Ga", 0.8333, 1.0, 0.4536], ["Ga", 0.6667, 0.1667, 0.4536], ["Ga", 0.8333, 0.5, 0.4536], ["Ga", 0.0, 0.8333, 0.4536], ["Ga", 1.0, 0.3333, 0.4536], ["N", 0.0, 0.5, 0.4393], ["N", 0.1667, 0.8333, 0.4393], ["N", 0.0, 0.0, 0.4393], ["N", 0.1667, 0.3333, 0.4393], ["N", 0.3333, 0.6667, 0.4393], ["N", 0.3333, 0.1667, 0.4393], ["N", 0.5, 0.5, 0.4393], ["N", 0.6667, 0.8333, 0.4393], ["N", 0.5, 0.0, 0.4393], ["N", 0.6667, 0.3333, 0.4393], ["N", 0.8333, 0.6667, 0.4393], ["N", 0.8333, 0.1667, 0.4393], ["Ga", 0.0, 0.5, 0.3955], ["Ga", 0.1667, 0.8333, 0.3955], ["Ga", 0.0, 0.0, 0.3955], ["Ga", 0.1667, 0.3333, 0.3955], ["Ga", 0.3333, 0.6667, 0.3955], ["Ga", 0.3333, 0.1667, 0.3955], ["Ga", 0.5, 0.5, 0.3955], ["Ga", 0.6667, 0.8333, 0.3955], ["Ga", 0.5, 0.0, 0.3955], ["Ga", 0.6667, 0.3333, 0.3955], ["Ga", 0.8333, 0.6667, 0.3955], ["Ga", 0.8333, 0.1667, 0.3955], ["N", 0.1667, 0.6667, 0.3811], ["N", 0.3333, 1.0, 0.3811], ["N", 0.1667, 0.1667, 0.3811], ["N", 0.3333, 0.5, 0.3811], ["N", 0.5, 0.8333, 0.3811], ["N", 0.5, 0.3333, 0.3811], ["N", 0.6667, 0.6667, 0.3811], ["N", 0.8333, 1.0, 0.3811], ["N", 0.6667, 0.1667, 0.3811], ["N", 0.8333, 0.5, 0.3811], ["N", 0.0, 0.8333, 0.3811], ["N", 1.0, 0.3333, 0.3811], ["H", 0.3333, 1.0, 0.3583], ["H", 0.1667, 0.1667, 0.3583], ["H", 0.3333, 0.5, 0.3583], ["H", 0.5, 0.8333, 0.3583], ["H", 0.6667, 0.6667, 0.3583], ["H", 0.6667, 0.1667, 0.3583], ["H", 0.8333, 0.5, 0.3583], ["H", 0.0, 0.8333, 0.3583], ["H", 1.0, 0.3333, 0.3583], ["Ga", 0.9916, 0.4963, 0.0006], ["Ga", 0.1682, 0.8352, 0.9999], ["Ga", 0.9982, 0.9968, 0.9997], ["Ga", 0.1656, 0.3359, 0.0004], ["Ga", 0.3343, 0.6641, 0.0002], ["Ga", 0.3311, 0.1674, 0.0008], ["Ga", 0.5014, 0.4983, 0.9997], ["Ga", 0.6651, 0.8314, 0.998], ["Ga", 0.4938, 0.9944, 0.9986], ["Ga", 0.6592, 0.3277, 0.0021], ["Ga", 0.8318, 0.6658, 0.0016], ["Ga", 0.8315, 0.1627, 0.0005], ["N", 0.1645, 0.6641, 0.0127], ["N", 0.3332, 0.0, 0.0147], ["N", 0.1622, 0.166, 0.0137], ["N", 0.3349, 0.4995, 0.0145], ["N", 0.5007, 0.8335, 0.014], ["N", 0.4956, 0.3322, 0.0156], ["N", 0.6666, 0.6682, 0.0142], ["N", 0.8313, 0.9961, 0.0139], ["N", 0.6624, 0.1599, 0.0134], ["N", 0.8276, 0.4973, 0.0156], ["N", 0.0008, 0.8324, 0.0146], ["N", 0.9951, 0.3316, 0.0149], ["Ga", 0.1666, 0.6664, 0.0575], ["Ga", 0.3339, 0.0002, 0.0581], ["Ga", 0.1658, 0.1666, 0.0577], ["Ga", 0.3339, 0.5, 0.058], ["Ga", 0.5009, 0.834, 0.0576], ["Ga", 0.4991, 0.3337, 0.0586], ["Ga", 0.6665, 0.6673, 0.0578], ["Ga", 0.8328, 0.9989, 0.0577], ["Ga", 0.6658, 0.165, 0.0577], ["Ga", 0.8328, 0.4999, 0.0587], ["Ga", 0.0004, 0.8335, 0.0581], ["Ga", 0.9993, 0.333, 0.0582], ["N", 0.0, 0.5, 0.0725], ["N", 0.1667, 0.8333, 0.0725], ["N", 0.0, 0.0, 0.0725], ["N", 0.1667, 0.3333, 0.0725], ["N", 0.3333, 0.6667, 0.0725], ["N", 0.3333, 0.1667, 0.0725], ["N", 0.5, 0.5, 0.0725], ["N", 0.6667, 0.8333, 0.0725], ["N", 0.5, 0.0, 0.0725], ["N", 0.6667, 0.3333, 0.0725], ["N", 0.8333, 0.6667, 0.0725], ["N", 0.8333, 0.1667, 0.0725], ["Ga", 0.0, 0.5, 0.1163], ["Ga", 0.1667, 0.8333, 0.1163], ["Ga", 0.0, 0.0, 0.1163], ["Ga", 0.1667, 0.3333, 0.1163], ["Ga", 0.3333, 0.6667, 0.1163], ["Ga", 0.3333, 0.1667, 0.1163], ["Ga", 0.5, 0.5, 0.1163], ["Ga", 0.6667, 0.8333, 0.1163], ["Ga", 0.5, 0.0, 0.1163], ["Ga", 0.6667, 0.3333, 0.1163], ["Ga", 0.8333, 0.6667, 0.1163], ["Ga", 0.8333, 0.1667, 0.1163], ["N", 0.1667, 0.6667, 0.1306], ["N", 0.3333, 1.0, 0.1306], ["N", 0.1667, 0.1667, 0.1306], ["N", 0.3333, 0.5, 0.1306], ["N", 0.5, 0.8333, 0.1306], ["N", 0.5, 0.3333, 0.1306], ["N", 0.6667, 0.6667, 0.1306], ["N", 0.8333, 1.0, 0.1306], ["N", 0.6667, 0.1667, 0.1306], ["N", 0.8333, 0.5, 0.1306], ["N", 0.0, 0.8333, 0.1306], ["N", 1.0, 0.3333, 0.1306], ["Ga", 0.1667, 0.6667, 0.1744], ["Ga", 0.3333, 1.0, 0.1744], ["Ga", 0.1667, 0.1667, 0.1744], ["Ga", 0.3333, 0.5, 0.1744], ["Ga", 0.5, 0.8333, 0.1744], ["Ga", 0.5, 0.3333, 0.1744], ["Ga", 0.6667, 0.6667, 0.1744], ["Ga", 0.8333, 1.0, 0.1744], ["Ga", 0.6667, 0.1667, 0.1744], ["Ga", 0.8333, 0.5, 0.1744], ["Ga", 0.0, 0.8333, 0.1744], ["Ga", 1.0, 0.3333, 0.1744], ["N", 0.0, 0.5, 0.1887], ["N", 0.1667, 0.8333, 0.1887], ["N", 0.0, 0.0, 0.1887], ["N", 0.1667, 0.3333, 0.1887], ["N", 0.3333, 0.6667, 0.1887], ["N", 0.3333, 0.1667, 0.1887], ["N", 0.5, 0.5, 0.1887], ["N", 0.6667, 0.8333, 0.1887], ["N", 0.5, 0.0, 0.1887], ["N", 0.6667, 0.3333, 0.1887], ["N", 0.8333, 0.6667, 0.1887], ["N", 0.8333, 0.1667, 0.1887], ["Ga", 0.0, 0.5, 0.2325], ["Ga", 0.1667, 0.8333, 0.2325], ["Ga", 0.0, 0.0, 0.2325], ["Ga", 0.1667, 0.3333, 0.2325], ["Ga", 0.3333, 0.6667, 0.2325], ["Ga", 0.3333, 0.1667, 0.2325], ["Ga", 0.5, 0.5, 0.2325], ["Ga", 0.6667, 0.8333, 0.2325], ["Ga", 0.5, 0.0, 0.2325], ["Ga", 0.6667, 0.3333, 0.2325], ["Ga", 0.8333, 0.6667, 0.2325], ["Ga", 0.8333, 0.1667, 0.2325], ["N", 0.1667, 0.6667, 0.2468], ["N", 0.3333, 1.0, 0.2468], ["N", 0.1667, 0.1667, 0.2468], ["N", 0.3333, 0.5, 0.2468], ["N", 0.5, 0.8333, 0.2468], ["N", 0.5, 0.3333, 0.2468], ["N", 0.6667, 0.6667, 0.2468], ["N", 0.8333, 1.0, 0.2468], ["N", 0.6667, 0.1667, 0.2468], ["N", 0.8333, 0.5, 0.2468], ["N", 0.0, 0.8333, 0.2468], ["N", 1.0, 0.3333, 0.2468], ["H", 0.3333, 1.0, 0.2697], ["H", 0.1667, 0.1667, 0.2697], ["H", 0.3333, 0.5, 0.2697], ["H", 0.5, 0.8333, 0.2697], ["H", 0.6667, 0.6667, 0.2697], ["H", 0.6667, 0.1667, 0.2697], ["H", 0.8333, 0.5, 0.2697], ["H", 0.0, 0.8333, 0.2697], ["H", 1.0, 0.3333, 0.2697], ["Hf", 0.7831, 0.6803, 0.8793], ["O", 0.4774, 0.3529, 0.8386], ["O", 0.4388, 0.1204, 0.8087], ["O", 0.88, 0.7735, 0.735], ["Hf", 0.7569, 0.1803, 0.829], ["Hf", 0.2717, 0.6122, 0.88], ["O", 0.722, 0.5275, 0.7861], ["O", 0.4538, 0.9644, 0.9564], ["Hf", 0.6063, 0.348, 0.804], ["O", 0.372, 0.1793, 0.6705], ["O", 0.1169, 0.6449, 0.8638], ["O", 0.8696, 0.5977, 0.8482], ["O", 0.6795, 0.534, 0.7193], ["O", 0.7685, 0.3679, 0.7361], ["Be", 0.1873, 0.9628, 0.87], ["O", 0.247, 0.327, 0.8058], ["O", 0.4433, 0.295, 0.7752], ["O", 0.1927, 0.6124, 0.8107], ["O", 0.1841, 0.8355, 0.6688], ["Hf", 0.8334, 0.9922, 0.9314], ["O", 0.0111, 0.1837, 0.9111], ["O", 0.1753, 0.859, 0.9583], ["O", 0.9328, 0.275, 0.7196], ["O", 0.4744, 0.1647, 0.7235], ["Hf", 0.1931, 0.2919, 0.8881], ["O", 0.0806, 0.4719, 0.9028], ["O", 0.9411, 0.3607, 0.8443], ["Hf", 0.7353, 0.7348, 0.7013], ["O", 0.3274, 0.8354, 0.714], ["Hf", 0.8927, 0.3119, 0.7632], ["Hf", 0.0074, 0.8204, 0.9334], ["O", 0.5461, 0.983, 0.838], ["O", 0.5293, 0.6822, 0.7145], ["O", 0.6732, 0.2898, 0.8494], ["O", 0.1193, 0.3739, 0.7666], ["O", 0.0861, 0.1309, 0.7365], ["Hf", 0.3811, 0.0712, 0.7636], ["O", 0.5264, 0.5194, 0.9591], ["O", 0.8025, 0.0402, 0.849], ["O", 0.6699, 0.8371, 0.9555], ["O", 0.8303, 0.1712, 0.67], ["O", 0.3415, 0.2499, 0.8988], ["Hf", 0.7735, 0.4698, 0.9379], ["Hf", 0.861, 0.3832, 0.6962], ["Be", 0.4136, 0.8213, 0.9413], ["O", 0.3625, 0.37, 0.7225], ["O", 0.9226, 0.6401, 0.9068], ["Be", 0.6775, 0.1568, 0.9086], ["O", 0.2101, 0.0858, 0.783], ["O", 0.4369, 0.7174, 0.8503], ["O", 0.3304, 0.4938, 0.9065], ["O", 0.497, 0.4817, 0.6701], ["O", 0.1535, 0.3698, 0.9611], ["O", 0.4128, 0.7792, 0.9076], ["Hf", 0.5319, 0.3541, 0.7016], ["O", 0.0554, 0.8778, 0.8477], ["Hf", 0.9968, 0.3379, 0.9371], ["Hf", 0.9267, 0.48, 0.8752], ["Hf", 0.3321, 0.0037, 0.6941], ["O", 0.8045, 0.3211, 0.9099], ["Hf", 0.0049, 0.1489, 0.6971], ["O", 0.3737, 0.6878, 0.9597], ["O", 0.1696, 0.337, 0.6734], ["O", 0.0133, 0.5043, 0.6664], ["O", 0.8883, 0.8667, 0.9043], ["O", 0.8227, 0.6977, 0.6682], ["O", 0.6601, 0.4736, 0.8977], ["O", 0.3396, 0.0775, 0.8585], ["O", 0.9874, 0.58, 0.7173], ["Hf", 0.169, 0.6652, 0.6943], ["Hf", 0.6679, 0.9877, 0.6897], ["O", 0.942, 0.4659, 0.9599], ["Hf", 0.2425, 0.2892, 0.7603], ["Hf", 0.3903, 0.7803, 0.81], ["Hf", 0.031, 0.9308, 0.7587], ["O", 0.1772, 0.9394, 0.9046], ["O", 0.6823, 0.3459, 0.6724], ["Hf", 0.5177, 0.2847, 0.8785], ["O", 0.5041, 0.0051, 0.6698], ["O", 0.9201, 0.2176, 0.8007], ["Hf", 0.6214, 0.8719, 0.8683], ["O", 0.6215, 0.7148, 0.8966], ["O", 0.1272, 0.1461, 0.8521], ["O", 0.2099, 0.4291, 0.8554], ["O", 0.7547, 0.7965, 0.8482], ["O", 0.974, 0.9634, 0.9582], ["O", 0.2149, 0.9753, 0.7336], ["O", 0.6401, 0.3218, 0.9618], ["Hf", 0.9373, 0.9732, 0.8357], ["O", 0.6961, 0.0234, 0.9035], ["O", 0.2702, 0.8645, 0.8258], ["Hf", 0.855, 0.5817, 0.7526], ["Hf", 0.3506, 0.5126, 0.6942], ["O", 0.3994, 0.9017, 0.7726], ["Hf", 0.2964, 0.1879, 0.8229], ["Hf", 0.0685, 0.7155, 0.8227], ["O", 0.0226, 0.7634, 0.7813], ["Hf", 0.1118, 0.4013, 0.8132], ["O", 0.3087, 0.6384, 0.6665], ["O", 0.0379, 0.041, 0.6675], ["O", 0.9339, 0.9618, 0.7934], ["Hf", 0.4401, 0.7736, 0.7408], ["O", 0.5301, 0.1448, 0.9069], ["O", 0.8487, 0.6587, 0.9601], ["Be", 0.4055, 0.0111, 0.835], ["O", 0.8462, 0.1507, 0.9586], ["O", 0.3267, 0.1608, 0.9603], ["O", 0.8288, 0.9636, 0.7073], ["O", 0.4566, 0.6998, 0.78], ["Hf", 0.4896, 0.6325, 0.9324], ["O", 0.9543, 0.493, 0.7804], ["O", 0.2587, 0.5833, 0.7228], ["Hf", 0.3474, 0.0454, 0.9327], ["O", 0.6007, 0.9614, 0.7298], ["O", 0.7017, 0.2357, 0.79], ["O", 0.6467, 0.8234, 0.6668]]}, "definitions": "The barrier for holes is the channel's valence edge less the insulator's, and that for electrons is the insulator's conduction edge less the channel's. By our own rule, the glass's valence edge passes over one filled level for every 20 anions, which in oxides usually puts it 0.2 to 0.7 eV under the highest, and with nitrogen can put it further. Its conduction edge passes over up to as many empty levels that are spread over fewer than ten atoms.", "run_times": ["r²SCAN and HSE06 on the channel's crystal (4 atoms): 11 s on 16 vCPUs (Intel Xeon).", "melt, quench and vibrations of the glass with PET-MAD, 6 runs (104 atoms): 2,281 to 2,843 s each on 4 vCPUs (AMD EPYC).", "r²SCAN relaxation of the glass in the DFT code, 6 runs (104 atoms): 133 to 531 s each on 16 vCPUs (AMD EPYC).", "levels of the glass in the DFT code, once with HSE06 and twice with dielectric-dependent PBE0, 6 runs (104 atoms): 481 to 760 s each on 16 vCPUs (AMD EPYC).", "melt and quench of the insulator on the channel with PET-MAD, 10 runs (284 atoms): 1,080 to 3,690 s each on 16 vCPUs (AMD EPYC).", "r²SCAN relaxation of the stack in the DFT code, 10 runs (374 atoms): 522 to 1,413 s each on 16 vCPUs (AMD EPYC, Intel Xeon)."]}